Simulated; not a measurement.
{"material": "amorphous Ge₂₅Si₆Te₄₁Se₂₈", "family": "selector and phase-change alloys", "design": {"base": "Te", "second": "Se", "second_percent": 28, "third": "Ge", "third_percent": 25, "fourth": "Si", "fourth_percent": 6}, "nominal_atomic_percent": {"Ge": 25.0, "Se": 28.0, "Si": 6.0, "Te": 41.0}, "method": "One cell of this glass, which learned potentials quenched from the melt and DFT then relaxed. One cell's values scatter about the glass's. The melts were cooled under a load, which was chosen to bring six trial glasses near their measured densities. So fast a quench leaves more disorder than a real glass has, and the composition may really crystallise or unmix. VASP then calculated the cells in r²SCAN+rVV10 at one k-point, without spin. A cell counts as relaxed if no force is over 0.15 eV/Å. A learned potential proposes how the ions follow a strain or a field, and directions in which it slides are pinned. That can leave one cell's modulus a fifth too high. The moduli are Voigt's averages, an upper bound. Neighbours are counted within 0.4 Å of the sum of their covalent radii but not across four-membered rings, and their means are over the atoms. The mean bond length averages each kind of bond's median. The formation energy is from the elements' crystals and molecules, whose runs had their own cutoff and k-meshes, with no correction. The electrons' responses are plain r²SCAN's. The spectrum is of independent electrons on a finer mesh, with the empty bands raised by HSE06's shift. Tauc's line is fitted where α is 100,000 to 400,000 per cm. The index is at 1550 nm, from that spectrum alone. The index leaves out the defects' absorption, below the Tauc gap or under 0.25 eV in r²SCAN. A nearly gapless cell's index can be a fifth from the others'.", "check_against_measurements": {"summary": "Against measurements on chalcogenide films and glasses, this method's mean error, and its root-mean-square error in a change, were: density 3% low and 4% (32 cases, and 1 with no value); Young's modulus 14% low and 20% (32 cases); index 7% high and 11% (18 cases); dielectric constant κ 4% high and 24% (8 cases, and 2 with no value); Tauc gap 22% low and 29% (27 cases). Over amorphous materials of all sorts, they were 1% high and 2% for 50 bond lengths, and 1% high and 13% for 53 coordination numbers. Between like materials the Tauc gap did no better than predicting no change. There were too few cases to judge dielectric constant κ. No formation energy or thermal conductivity was compared.", "properties": {"density": {"bar": "met", "least_change_taken_as_resolved": "10%"}, "Young's modulus": {"bar": "missed, with an error in a change of 20%, against a bar of 13% and 44% for predicting no change", "least_change_taken_as_resolved": "22%"}, "refractive index": {"bar": "missed, with an error in a change of 11%, against a bar of 3.5% and 22% for predicting no change", "least_change_taken_as_resolved": "13%"}, "mean bond length": {"bar": "missed, with an error in a change of 2.7% among films, against a bar of 2% and 22% for predicting no change", "least_change_taken_as_resolved": "4%"}, "mean coordination number": {"bar": "missed, with an error in a change of 13% (15% among films), against a bar of 10% and 69% for predicting no change", "least_change_taken_as_resolved": "17%"}}, "failed": {"Tauc gap, between like materials": "an error in a change of 29%, against a bar of 9% and 24% for predicting no change"}}, "atoms_in_the_cell": {"Ge": 25, "Se": 28, "Si": 6, "Te": 41}, "density_g_per_cm3": 4.673, "youngs_modulus_gpa": 17.37, "mean_coordination": 2.66, "mean_bond_length_angstrom": 2.526, "formation_energy_ev_per_atom": -0.077, "static_dielectric_constant": 13.723, "refractive_index": 3.287, "tauc_gap_ev": 0.833, "bulk_modulus_gpa": 14.545, "shear_modulus_gpa": 6.676, "electronic_dielectric_constant": 9.49, "hse06_gap_between_levels_at_gamma_ev": 0.973, "failures": [], "structure_from_the_learned_potential": {"cubic_cell_side_angstrom": 14.745, "positions_angstrom": {"Ge": [[5.773, 9.956, 4.826], [8.605, 3.355, 6.625], [5.996, 10.816, 0.106], [3.74, 5.459, 0.676], [12.139, 9.862, 12.59], [12.409, 2.572, 4.566], [2.994, 4.404, 12.098], [3.041, 1.598, 5.245], [8.922, 1.698, 9.577], [4.292, 1.112, 11.823], [7.971, 10.948, 3.876], [0.466, 4.385, 5.897], [11.893, 10.883, 4.214], [9.892, 7.134, 13.996], [11.69, 13.42, 4.733], [9.972, 12.729, 10.556], [11.383, 5.452, 2.493], [13.623, 11.892, 7.093], [12.194, 6.228, 13.767], [0.007, 3.482, 9.775], [7.398, 7.244, 7.589], [1.844, 1.216, 12.192], [4.45, 9.624, 8.644], [8.832, 8.985, 10.073], [13.287, 13.088, 0.524]], "Se": [[5.097, 3.308, 12.212], [9.904, 9.575, 3.644], [13.461, 0.095, 3.866], [6.143, 8.42, 9.721], [5.822, 3.955, 4.243], [3.079, 6.421, 13.348], [6.263, 1.274, 2.109], [9.025, 9.607, 7.525], [8.956, 3.475, 11.423], [7.952, 12.926, 9.228], [2.39, 9.416, 0.084], [13.775, 3.457, 7.564], [10.408, 9.492, 14.184], [1.388, 0.747, 6.719], [8.453, 12.678, 5.504], [8.55, 1.453, 5.149], [12.451, 9.969, 6.38], [6.076, 5.017, 0.698], [14.505, 3.57, 3.809], [7.916, 6.843, 12.558], [9.8, 6.709, 9.373], [5.945, 8.603, 0.984], [10.444, 2.857, 7.946], [5.163, 0.561, 5.766], [3.101, 3.305, 1.492], [3.049, 6.843, 2.501], [0.739, 12.078, 5.574], [1.22, 3.275, 13.154]], "Si": [[7.948, 11.551, 7.427], [8.378, 5.524, 10.713], [6.459, 1.763, 4.337], [3.807, 8.85, 1.753], [0.709, 14.268, 4.93], [5.318, 3.359, 2.06]], "Te": [[3.043, 4.17, 5.779], [2.686, 13.162, 9.522], [6.129, 5.377, 9.295], [14.652, 6.973, 5.746], [11.441, 5.949, 5.109], [5.322, 7.501, 5.595], [9.006, 12.424, 13.051], [10.081, 14.478, 2.907], [11.111, 0.271, 10.887], [12.307, 3.686, 13.363], [4.849, 0.203, 9.491], [10.931, 12.415, 1.302], [11.26, 2.89, 2.094], [2.163, 4.996, 9.71], [8.687, 5.55, 5.187], [8.005, 0.303, 12.762], [0.387, 12.122, 2.088], [6.923, 10.78, 12.396], [5.385, 11.521, 6.996], [3.542, 10.819, 10.76], [13.843, 0.843, 0.132], [13.688, 11.921, 12.938], [12.326, 4.03, 10.647], [6.397, 2.957, 8.013], [13.366, 6.605, 1.295], [11.925, 13.868, 7.316], [3.569, 11.678, 14.351], [3.691, 10.689, 3.472], [2.309, 0.232, 3.128], [13.686, 7.103, 8.332], [0.432, 0.905, 10.09], [14.677, 11.542, 9.457], [13.655, 9.867, 2.508], [7.28, 12.401, 1.741], [2.886, 8.271, 7.059], [5.404, 14.528, 13.781], [9.101, 6.397, 1.6], [0.862, 8.856, 9.323], [13.493, 7.673, 12.053], [11.284, 10.466, 10.126], [1.431, 14.267, 14.057]]}}, "structure_relaxed_by_dft": {"cubic_cell_side_angstrom": 14.962, "positions_angstrom": {"Ge": [[6.109, 9.432, 4.981], [8.701, 3.403, 6.756], [6.237, 10.994, 0.112], [4.057, 5.405, 0.733], [12.183, 9.92, 12.78], [12.563, 2.452, 4.639], [3.082, 4.5, 12.299], [2.839, 1.59, 5.25], [9.144, 1.661, 9.645], [4.493, 1.129, 12.019], [8.08, 10.959, 3.806], [0.375, 4.564, 6.088], [12.064, 11.166, 4.135], [10.072, 7.136, 14.278], [11.812, 13.679, 4.602], [10.174, 12.81, 10.578], [11.509, 5.587, 2.697], [13.784, 12.236, 6.976], [12.434, 6.342, 14.121], [0.08, 3.781, 9.997], [7.197, 7.319, 7.863], [2.047, 1.223, 12.189], [4.515, 9.893, 8.784], [8.989, 9.044, 10.227], [13.37, 13.381, 0.474]], "Se": [[5.186, 3.385, 12.307], [10.221, 9.826, 3.437], [13.546, 0.115, 3.557], [6.149, 8.603, 9.885], [5.808, 3.914, 4.442], [3.33, 6.424, 13.681], [6.205, 1.131, 2.428], [9.218, 9.565, 7.696], [9.227, 3.425, 11.555], [8.124, 12.895, 9.29], [2.692, 9.468, 0.182], [13.923, 3.819, 7.859], [10.423, 9.528, 14.305], [0.985, 0.756, 6.52], [8.789, 12.62, 5.563], [8.391, 1.306, 5.56], [12.586, 10.299, 6.334], [6.347, 4.747, 0.795], [14.551, 3.755, 4.014], [8.078, 6.671, 12.918], [10.029, 6.762, 9.684], [6.28, 8.757, 0.984], [10.609, 2.904, 7.989], [4.92, 0.585, 6.038], [3.22, 3.32, 1.552], [3.509, 6.823, 2.575], [0.502, 12.275, 5.264], [1.401, 3.194, 13.327]], "Si": [[8.185, 11.523, 7.459], [8.643, 5.525, 10.989], [6.334, 1.69, 4.651], [4.144, 8.877, 1.836], [0.533, 14.474, 4.677], [5.405, 3.263, 2.247]], "Te": [[2.932, 4.163, 5.903], [2.899, 13.596, 9.472], [6.322, 5.439, 9.675], [14.761, 7.161, 5.901], [11.486, 6.126, 5.296], [4.899, 7.127, 6.271], [9.16, 12.59, 13.093], [10.027, 14.845, 3.073], [11.332, 0.161, 10.808], [12.638, 3.785, 13.681], [5.202, 0.16, 9.738], [10.881, 13.059, 1.145], [11.298, 3.045, 2.285], [2.038, 5.546, 10.14], [8.765, 5.557, 5.271], [8.178, 0.306, 12.969], [0.426, 12.264, 1.685], [6.944, 11.101, 12.544], [5.632, 11.42, 6.913], [3.536, 11.246, 10.79], [14.211, 0.736, 14.663], [13.116, 12.311, 13.032], [12.586, 3.969, 10.967], [6.522, 3.11, 8.225], [13.506, 6.757, 1.498], [12.163, 14.272, 7.142], [3.743, 11.785, 14.816], [3.971, 10.469, 3.743], [2.343, 0.131, 3.079], [13.876, 7.532, 8.523], [0.898, 1.298, 9.897], [14.733, 12.171, 9.394], [13.746, 10.164, 2.332], [7.522, 12.661, 1.611], [2.771, 8.432, 7.512], [5.654, 14.851, 14.03], [9.272, 6.553, 1.724], [0.636, 9.493, 9.559], [13.757, 7.846, 12.462], [11.483, 10.479, 10.243], [1.436, 14.236, 13.738]]}}, "run_times": ["melt and quench on a learned NEP in LAMMPS, and an anneal on PET-MAD-S 1.6, 6 runs (100 atoms): 1,037 to 1,183 s each on 4 vCPUs (AMD EPYC).", "r²SCAN+rVV10 relaxation in VASP, 6 runs (100 atoms): 692 to 1,459 s each on 16 vCPUs (AMD EPYC, Intel Xeon).", "r²SCAN response to a field in VASP, 4 runs (100 atoms): 2,112 to 3,708 s each on 16 vCPUs (AMD EPYC).", "r²SCAN+rVV10 force constants in VASP, 4 runs (100 atoms): 742 to 904 s each on 16 vCPUs (AMD EPYC).", "r²SCAN+rVV10 elastic constants in VASP, 6 runs (100 atoms): 813 to 1,471 s each on 16 vCPUs (AMD EPYC, Intel Xeon).", "HSE06 levels in VASP, 4 runs (100 atoms): 189 to 248 s each on 16 vCPUs (AMD EPYC, Intel Xeon).", "r²SCAN optical spectrum in VASP, 4 runs (100 atoms): 573 to 867 s each on 16 vCPUs (AMD EPYC, Intel Xeon)."]}